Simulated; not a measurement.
{"formula": "Ca2Pt2Ga", "space_group": "C2/c", "property": "orbital make-up of the electronic states", "method": {"name": "r²SCAN, with Löwdin's projections of the states", "program": "our DFT code", "known_error": "In our tests on 61 crystals, our DFT code and VASP agreed within 0.05 eV on a centre and 1 point on a share nine times in ten, but another choice of orbitals often changes a share by 10 to 60% of itself, and typically moves a centre by 0.1 eV, or by 0.3 for an early metal's d and 0.7 for a metal's p."}, "notes": ["Our DFT code projects the states on free atoms' orbitals, made orthogonal by Löwdin's method, and our own script averages over energy, so counts and shares are approximate.", "A shell's centre is the mean energy of the middle 80% of its filled states, over all its element's atoms, and its marks are the means around their 10% and 90% points. Its count includes its share of the bonds, so a formally empty shell has one too.", "Energies are from the Fermi level, and states are counted down to −12 eV, or −17 for Ga 4s and Ga 4p. A shell may have gaps between its marks, so its centre is a mean and needn't be a level. Weight in a distant band can pull a mark far out, and the centre too.", "Densities of states are of both spins, and are converged to about 5%, except beside narrow peaks and in dips. Those at the Fermi level are averaged over about 0.1 eV, so beside a steep edge they take in its tail.", "The rest of the states lies in shells that aren't named, such as most elements' outer s, or in no orbital, as between the atoms. Most metals' empty p shells aren't projected on, so their neighbours' counts and shares take in part of that weight.", "The empty d shell of Ca is projected on for the shares, and not for the counts.", "The d shell of Ca is wide enough to take in part of the neighbours' states, so its weight at the Fermi level can be too high.", "These states are calculated without spin–orbit coupling, which would split Pt 5d."], "structure": {"cell": {"a": 9.816, "b": 5.656, "c": 7.786, "beta": 102.49}, "sites": [["Ca", "8f", 0.1499, 0.1365, 0.1496], ["Pt", "8f", 0.1303, 0.3658, 0.5031], ["Ga", "4e", 0, 0.6264, 0.25]], "relaxed_in": "r²SCAN", "starting_structure": "a calculated one from the Materials Project"}, "values": {"filled_shells": {"Pt 5d": {"electrons_per_atom": 9.2, "centre_eV": -3.3, "lower_mark_eV": -4.6, "upper_mark_eV": -1.9}, "Ga 4s": {"electrons_per_atom": 1.5, "centre_eV": -6.41, "lower_mark_eV": -8.3, "upper_mark_eV": -1.3}, "Ga 4p": {"electrons_per_atom": 2.7, "centre_eV": -2.83, "lower_mark_eV": -5.3, "upper_mark_eV": -0.3}}, "states_at_the_fermi_level_per_eV_per_atom": 0.3, "mean_states_per_eV_per_atom_in_ranges_from_the_fermi_level": {"−1.5 to 0 eV": 0.38, "−0.3 to 0 eV": 0.44, "0 to 0.3 eV": 0.18, "0 to 1.5 eV": 0.43}, "shares_at_the_fermi_level_percent": {"Ga 4p": 42, "Ca 3d": 22, "Pt 5d": 18, "Ga 4s": 2, "the rest": 16}, "states_at_the_fermi_level_per_eV_per_atom_of_its_element": {"Ca 3d": 0.17, "Pt 5d": 0.14, "Ga 4s": 0.025, "Ga 4p": 0.63}}, "ground_state": {"method": "r²SCAN", "program": "our DFT code", "energy_above_hull_meV_per_atom": 0, "magnetic_order": "none"}, "notes_on_the_results": {"notes": ["Within 1.5 eV of the Fermi level the density of states, per eV and atom and averaged over about 0.1 eV, is highest (0.60) at +1.10 eV. Within 1.5 eV of the Fermi level it is lowest (0.16) at +0.15 eV."]}, "run_times": {"this_property": ["Our DFT code, r²SCAN single point with density of states, 2 runs (10 atoms, 320 k-points, 1,764-point k-mesh for the density of states): 33 to 39 s each on 16 vCPUs (AMD EPYC).", "Of these, the runs added for the analysis of the shells used 10 vCPU-minutes.", "Of these, the runs added for the analysis of the Fermi level used 8.8 vCPU-minutes."]}}